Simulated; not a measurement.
{"formula": "SrMg3SiN4", "space_group": "I4_1/a", "property": "point defect", "of": {"defect": "Mg on Sr's site"}, "method": {"name": "HSE06 supercell at one k-point, with the atoms held where r²SCAN left them after a search in PBEsol, and corrected for its size", "program": "VASP 6.6.1, with our DFT code for the band gap and the permittivities, and pydefect 0.10.1 for the correction"}, "notes": ["Charges from +2 to −2 were calculated, in a supercell of 72 atoms whose images lie 10.6 Å apart. There, at one mean-value k-point, away from Γ, VASP relaxed 18 defect structures with PBEsol, and then, with r²SCAN, the best at each charge that the defect held. A relaxation stops, often at its first step in the second functional, once it is predicted to gain under 4 meV more in the first or 8 meV in the second, and that gain is counted. One that runs out of steps may have up to 50 meV left. The size correction (after Kumagai and Oba) uses a static permittivity of 16.7 to 17.1 by axis.", "An electron that might trap itself beside it wasn't sought.", "The remaining notes are on the crystal's structure and ground state.", "The gap in r²SCAN is typically 20 to 30% too narrow, by our tests."], "caution": "Some of these results are doubtful; see the notes after them.", "values": {"stable_charges": null, "transition_levels": null}, "structure": {"origin_choice": 2, "cell": {"a": 11.519, "c": 13.543}, "sites": [["Sr", "16f", 0.2393, 0.0113, 0.3248], ["Mg", "16f", 0.0032, 0.3898, 0.8204], ["Mg", "16f", 0.0213, 0.4104, 0.5604], ["Mg", "16f", 0.0264, 0.4044, 0.0621], ["Si", "16f", 0.0358, 0.427, 0.3064], ["N", "16f", 0.0436, 0.096, 0.4171], ["N", "16f", 0.0531, 0.0767, 0.2001], ["N", "16f", 0.0804, 0.0749, 0.6856], ["N", "16f", 0.0934, 0.086, 0.9485]], "relaxed_in": "r²SCAN", "starting_structure": "a measured one from the Crystallography Open Database"}, "ground_state": {"method": "r²SCAN", "program": "our DFT code", "energy_above_hull_meV_per_atom": 0, "magnetic_order": "none"}, "notes_on_the_results": {"notes": ["VASP then ran HSE06 on four of the defect's structures and on the perfect cell, with the atoms held. Those are the states that were stable in r²SCAN or might become so, and the hybrid hasn't tested any other charge. The valence-band top is the perfect cell's highest level, moved by r²SCAN's step from its k-point to the true top, and the gap of 3.8 eV is HSE06's by our DFT code.", "Its levels in HSE06 aren't settled, since the study in r²SCAN, with self-interaction taken out, traps a hole on it, and the hybrid binds it less than that study does, and by under 0.6 eV if at all, on a structure from that study.", "Counting from the valence-band top, the study from r²SCAN's energies, in the same gap, has (+1/0) at 0.30 eV; (0/−1) at 3.59 eV. That study's energy at a charge of +1 isn't plain r²SCAN's, whose self-interaction tends to spread a carrier. The trapped hole's energy is taken from its orbital, as calculated in the same structure without that carrier. Not all of that study's levels are settled.", "These further numbers aren't settled. By HSE06's own states, at +1, 0, −1 and −2, (+1/0) lies 0.08 eV above the valence-band top, and (0/−1) lies 0.25 eV below the conduction-band bottom. The energy of so spread a hole depends on the cell. At its one k-point, the perfect crystal's highest filled level lies 0.12 eV below the valence-band top, and the hole gains up to 0.15 eV by exchange with itself."], "on_the_method": {"known_error": "This sort of defect wasn't checked systematically, but donors' levels deeper than 0.1 eV were 0.3 eV from measured ones on average, and anion vacancies' 0.5 eV."}}, "run_times": {"this_property": ["Our DFT code, r²SCAN single point (72 atoms, 16 k-points): 28 s on 4 vCPUs (Intel Xeon 6975P-C).", "Our DFT code, HSE06 single point with band energies (72 atoms, 2×2×2 k-mesh, bands at 2 k-points): 3.5 min on 32 vCPUs (AMD EPYC).", "Our DFT code, r²SCAN single point with band energies (72 atoms, 3×3×3 k-mesh, bands at 4 k-points): 13 s on 16 vCPUs (AMD EPYC).", "Our DFT code, r²SCAN DFPT Γ-point phonons, permittivity and Born charges with their ground state (72 atoms, 16 k-points, further k-points of its own for the field's response): 5.7 min on 16 vCPUs (AMD EPYC).", "pydefect, finite-size charge corrections, 27 runs: 2 to 4 s each on 4 vCPUs (AMD EPYC), summing to 66 s.", "Its runs, timed or not, include those on the perfect crystal, and the semilocal search for the defect's structures."]}}